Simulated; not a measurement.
{"film": "amorphous La₂Hf₂O₇", "guest": "V", "method": "Plane-wave PAW DFT in our DFT code, at Γ, in fixed periodic cells with one added atom of the guest. Many starts were proposed by a learned potential, and r²SCAN found every structure here, with a cutoff of 330 eV, coarse grids and a held total spin. Energies are single points at those structures, with a free spin and the program's search for lower electronic states, in r²SCAN, r²SCAN+rVV10 and PBEsol at 570 eV, and in HSE06 and DD-PBE0 at 510 eV. (The cutoffs are smooth, and the program's warnings quote their upper ends, 10% higher.) Another method may prefer another site, spin or path than r²SCAN's. DD-PBE0 is PBE0 with 1/ε∞ of exact exchange, here 0.24. A full shell with a wide gap was tested for a magnetic state only in r²SCAN. There is no spin–orbit coupling, and no thermal or zero-point term. A cell's highest filled and lowest empty Kohn–Sham levels are given where they lie at the guest, shifted for its images, which can put them outside the gap.", "cells": "The film is modelled by 6 periodic cells, with no surface, which were chosen from 8 for a low energy and a wide gap. First the learned potential PET-MAD-S 1.6 quenched them from the melt at a median rate of about 80 K/ps, with springs to keep hot anions from pairing. r²SCAN, in an earlier build of our DFT code, then aged each by keeping whichever of over 100 local disturbances lowered it, and r²SCAN+rVV10 relaxed it to zero stress. This record uses 2 of them.", "check_against_measurements": "We found no measured energy of solution or charge level to check these against. Ten ions' bonds in silica, two silicate glasses and As₂Se₃ were a mean of 3.7% from those in X-ray absorption, and mostly too long, which missed our mark of 3%. The measured ions have compensating charges nearby, which these lack, and six are in a glass of another composition.", "known_errors": "Cells scatter by a median 0.14 eV, and in 10 trials another seed's first search moved the stablest energy by a mean of 0.15 eV (each about 6% of a typical one), and at worst by 0.65 eV. In cells four times as large, 9 energies at charge +1 moved by a mean of 0.02 eV (about 1%), 16 at +2 by 0.10 eV (2%), and 10 at higher charges by 0.25 eV (5%), and at worst by 0.53 eV. About a tenth of charged sites have a potential that is centred away from the guest, and can be further off. VASP's r²SCAN, at the same structures, differed from 21 energies of solution by a mean of 0.04 eV (1.5%). A search twice as hard found a site over 0.1 eV lower for 16 of 81 charges, and ended that much higher for 3. Real films have rarer and deeper sites, and other defects, than a few small cells do, and their density may differ.", "film_alone": {"atoms_in_a_cell": {"Hf": 20, "La": 20, "O": 70}, "density_g_per_cm3": 7.73, "r²SCAN_permittivity_at_Γ_as_a_median_of_three_cells": {"static": 21.91, "optical": 4.13}, "gap_at_Γ_eV": {"r²SCAN": 4.1, "r²SCAN+rVV10": 4.03, "PBEsol": 3.6, "HSE06": 5.19, "DD-PBE0": 5.84}}, "definitions": "An energy of solution is that of moving one atom from its own crystal (bcc V, relaxed in each semilocal method on a dense mesh), or from the vacuum, to the lowest site found in a cell. Any electrons go to or from the middle of that method's gap. A real contact sets another Fermi level, and each eV higher adds the charge × 1 eV, so a negative energy needn't mean that the metal dissolves. A charge is the whole cell's, and needn't be the guest's oxidation state. Its images are corrected by Kumagai and Oba's scheme. Charges from 0 to +5 were tried. A learned potential relaxed over 100 starts in a cell, in its voids and its bonds, and at each charge r²SCAN relaxed the lowest few and some others. In cell 1 r²SCAN also started from low sites found there for Mg and Ir. In cell 2 r²SCAN also started from low sites found there for W, Ti and Au. The guest replaces no atom, so a slow reaction with the film could end lower. A charge has values only if r²SCAN leaves no loose electron, hole or spin in the film in at least half of the cells, though the film's own bonds may take up or give a pair of electrons. A level under 0 or over the gap lies in a band. Two of the film's atoms count as bonded up to 0.33 Å over their covalent radii's sum, unless both are Si, Ge, B or P and they share two or more N, O or C neighbours. A bond is listed as broken or made only if their distance also changes by over 0.5 Å, and a metal's contacts with metals, Si or Ge aren't listed.", "stablest_charge_at_mid-gap": {"r²SCAN": "+3", "r²SCAN+rVV10": "+4", "PBEsol": "+4", "HSE06": "+3", "DD-PBE0": "+3"}, "references'_moments_μB": {"the_free_atom": 5.0}, "mean_charge_levels_over_the_valence_edge_eV": {"r²SCAN": {"+5/+4": 1.38, "+4/+3": 2.04, "+3/+2": 2.82, "+2/+1": 3.42, "+1/0": 3.54}, "r²SCAN+rVV10": {"+5/+4": 1.38, "+4/+3": 2.05, "+3/+2": 2.81, "+2/+1": 3.4, "+1/0": 3.5}, "PBEsol": {"+5/+4": 1.52, "+4/+3": 2.1, "+3/+2": 2.67, "+2/+1": 3.03, "+1/0": 3.18}, "HSE06": {"+5/+4": 1.68, "+4/+3": 2.44, "+3/+2": 3.54, "+2/+1": 4.21, "+1/0": 4.33}, "DD-PBE0": {"+5/+4": 2.02, "+4/+3": 2.79, "+3/+2": 3.87, "+2/+1": 4.56, "+1/0": 4.66}}, "methods_agree_on": {"the_stablest_charge": false, "the_sign_from_its_crystal": true, "the_sign_from_the_free_atom": true}, "by_charge": {"0": {"mean_from_its_crystal_eV": {"r²SCAN": 1.95, "r²SCAN+rVV10": 1.77, "PBEsol": 2.59}, "mean_from_the_free_atom_eV": {"r²SCAN": -2.7, "r²SCAN+rVV10": -3.15, "PBEsol": -3.39, "HSE06": -2.08, "DD-PBE0": -2.1}, "r²SCAN_lowest_sites": {"cell 1": {"from_its_crystal_eV": 1.91, "film's_bonds_changed": {"broken": {"La–O": 1}, "made": {"La–O": 2}}, "neighbours_Å": "O 2.09, O 2.12, O 2.14, O 2.14, O 2.29, La 3.06", "guest's_Bader_charge_e": 1.12, "cell's_moment_μB": 3.0, "guest's_Hirshfeld_moment_μB": 2.41, "highest_filled_level": {"over_the_film's_valence_edge_eV": 3.3, "share_on_the_guest": 0.31}, "atoms_within_3.6_Å_of_the_guest_xyz": "O 1.02 0.39 1.79; O 0.22 1.70 -1.24; O -1.82 0.81 0.77; O -1.43 -0.63 -1.46; O 2.21 -0.15 -0.58; Hf 2.39 -1.00 1.28; La 0.54 2.60 1.21; La 0.13 -2.85 -1.08; Hf -2.99 -0.76 -0.19; Hf 2.20 1.51 -1.72; O -2.17 -2.49 0.58; La -1.06 0.99 -3.25"}, "cell 2": {"film's_bonds_changed": {"broken": {"La–O": 3}, "made": {"La–O": 1}}, "neighbours_Å": "O 2.13, O 2.14, O 2.18, O 2.30, O 2.62, La 3.04", "guest's_Bader_charge_e": 1.1, "cell's_moment_μB": 3.0, "guest's_Hirshfeld_moment_μB": 3.0}}}, "+1": {"mean_from_its_crystal_eV": {"r²SCAN": 0.46, "r²SCAN+rVV10": 0.28, "PBEsol": 1.21}, "mean_from_the_free_atom_eV": {"r²SCAN": -4.19, "r²SCAN+rVV10": -4.63, "PBEsol": -4.77, "HSE06": -3.81, "DD-PBE0": -3.84}, "r²SCAN_lowest_sites": {"cell 1": {"from_its_crystal_eV": 0.33, "charge_correction_in_that_eV": 0.09, "film's_bonds_changed": {"broken": {"La–O": 2}, "made": {"La–O": 3}}, "neighbours_Å": "O 2.10, O 2.10, O 2.14, O 2.17, O 2.53, La 3.19", "guest's_Bader_charge_e": 1.1, "cell's_moment_μB": 4.0, "guest's_Hirshfeld_moment_μB": 2.87, "highest_filled_level": {"over_the_film's_valence_edge_eV": 2.72, "share_on_the_guest": 0.67}}, "cell 2": {"charge_correction_in_that_eV": 0.08, "film's_bonds_changed": {"broken": {"La–O": 1}}, "neighbours_Å": "O 2.02, O 2.13, O 2.13, O 2.17, O 2.20, La 3.29", "guest's_Bader_charge_e": 1.11, "cell's_moment_μB": 4.0, "guest's_Hirshfeld_moment_μB": 2.78, "highest_filled_level": {"over_the_film's_valence_edge_eV": 2.31, "share_on_the_guest": 0.58}}}}, "+2": {"mean_from_its_crystal_eV": {"r²SCAN": -0.91, "r²SCAN+rVV10": -1.11, "PBEsol": -0.03}, "mean_from_the_free_atom_eV": {"r²SCAN": -5.56, "r²SCAN+rVV10": -6.02, "PBEsol": -6.0, "HSE06": -5.43, "DD-PBE0": -5.47}, "r²SCAN_lowest_sites": {"cell 1": {"from_its_crystal_eV": -1.1, "charge_correction_in_that_eV": 0.28, "film's_bonds_changed": {"broken": {"Hf–O": 1, "La–O": 2}, "made": {"La–O": 3}}, "neighbours_Å": "O 2.00, O 2.06, O 2.10, O 2.11, O 2.13", "guest's_Bader_charge_e": 1.5, "cell's_moment_μB": 3.0, "guest's_Hirshfeld_moment_μB": 2.4, "highest_filled_level": {"over_the_film's_valence_edge_eV": 2.61, "share_on_the_guest": 0.73}}, "cell 2": {"charge_correction_in_that_eV": 0.2, "film's_bonds_changed": {"broken": {"Hf–O": 2, "La–O": 16}, "made": {"Hf–O": 1, "La–O": 17}}, "guest's_Bader_charge_e": 1.42, "cell's_moment_μB": 3.0, "guest's_Hirshfeld_moment_μB": 2.4, "highest_filled_level": {"over_the_film's_valence_edge_eV": 2.27, "share_on_the_guest": 0.71}, "lowest_empty_level": {"over_the_film's_valence_edge_eV": 3.64, "share_on_the_guest": 0.53}, "atoms_within_3.6_Å_of_the_guest_xyz": "O -1.84 -0.57 0.10; O 0.50 0.62 1.81; O 0.73 1.38 -1.33; O 2.17 -0.64 -0.19; Hf 2.15 0.05 -2.15; Hf 0.80 -1.18 2.74; O 1.17 -1.88 -2.28; O -1.43 0.28 -2.88; Hf 1.67 -2.79 -0.46; Hf -1.07 2.22 -2.21; O 1.27 -2.75 1.54; O -1.18 -1.76 2.67; O -2.55 2.24 -0.80; Hf -2.88 -0.67 1.92"}}}, "+4": {"mean_from_its_crystal_eV": {"r²SCAN": -1.68, "r²SCAN+rVV10": -1.93, "PBEsol": -1.2}, "mean_from_the_free_atom_eV": {"r²SCAN": -6.33, "r²SCAN+rVV10": -6.84, "PBEsol": -7.18, "HSE06": -6.23, "DD-PBE0": -6.29}, "r²SCAN_lowest_sites": {"cell 1": {"from_its_crystal_eV": -1.95, "charge_correction_in_that_eV": 1.05, "film's_bonds_changed": {"broken": {"Hf–O": 1, "La–O": 2}, "made": {"La–O": 2}}, "neighbours_Å": "O 1.72, O 1.76, O 1.81, O 1.82", "guest's_Bader_charge_e": 2.03, "cell's_moment_μB": 1.0, "guest's_Hirshfeld_moment_μB": 0.82, "highest_filled_level": {"over_the_film's_valence_edge_eV": 1.4, "share_on_the_guest": 0.63}, "lowest_empty_level": {"over_the_film's_valence_edge_eV": 2.47, "share_on_the_guest": 0.67}}, "cell 2": {"charge_correction_in_that_eV": 0.94, "film's_bonds_changed": {"broken": {"Hf–O": 1, "La–O": 21}, "made": {"Hf–O": 2, "La–O": 21}}, "guest's_Bader_charge_e": 2.1, "cell's_moment_μB": 1.0, "guest's_Hirshfeld_moment_μB": 0.92, "highest_filled_level": {"over_the_film's_valence_edge_eV": 0.92, "share_on_the_guest": 0.71}, "lowest_empty_level": {"over_the_film's_valence_edge_eV": 2.32, "share_on_the_guest": 0.69}}}}, "+5": {"mean_from_its_crystal_eV": {"r²SCAN+rVV10": -1.29, "PBEsol": -0.92}, "mean_from_the_free_atom_eV": {"r²SCAN": -5.65, "r²SCAN+rVV10": -6.2, "PBEsol": -6.9, "HSE06": -5.31, "DD-PBE0": -5.39}, "r²SCAN_lowest_sites": {"cell 1": {"from_its_crystal_eV": -1.52, "charge_correction_in_that_eV": 1.69, "film's_bonds_changed": {"broken": {"Hf–O": 1, "La–O": 2}, "made": {"La–O": 4}}, "guest's_Bader_charge_e": 2.22, "cell's_moment_μB": 0, "lowest_empty_level": {"over_the_film's_valence_edge_eV": 1.89, "share_on_the_guest": 0.65}, "atoms_within_3.6_Å_of_the_guest_xyz": "O 1.18 1.17 -0.13; O -1.56 0.63 0.14; O 0.59 -0.84 1.39; O -0.07 -1.09 -1.35; Hf 2.61 0.18 1.73; La 1.59 -2.70 -0.48; La -0.47 3.28 0.11; La -2.48 -0.77 -2.23; O -0.06 2.79 -2.26"}, "cell 2": {"charge_correction_in_that_eV": 1.56, "film's_bonds_changed": {"broken": {"Hf–O": 1, "La–O": 21}, "made": {"Hf–O": 2, "La–O": 21}}, "neighbours_Å": "O 1.68, O 1.72, O 1.77, O 1.91, O 2.19, O 2.73", "guest's_Bader_charge_e": 2.28, "cell's_moment_μB": 0, "lowest_empty_level": {"over_the_film's_valence_edge_eV": 1.39, "share_on_the_guest": 0.7}, "atoms_within_3.6_Å_of_the_guest_xyz": "O 0.73 0.15 1.50; O -1.24 -1.16 0.27; O -1.09 1.38 -0.19; O 1.05 -1.22 -1.03; O 1.19 1.36 -1.24; O -1.02 -0.20 -2.53; Hf -0.58 1.90 -2.31; Hf 2.67 0.04 -1.88; O 3.27 -0.61 0.08; Hf 2.30 -2.45 0.12; Hf -2.44 -0.92 2.24; La -0.64 -2.72 -2.00; La -0.68 3.15 1.46"}}}}, "doubts": ["Some of these results are doubtful; see the notes after them."], "notes_on_the_results": {"doubts": ["At charge 0 in cell 2, in r²SCAN, r²SCAN+rVV10, PBEsol, HSE06 and DD-PBE0, an electron lies in the film, away from the guest.", "At charge +1 in cell 2, in PBEsol, much of the spin lies in the film, away from the guest."]}, "run_times": ["the guest's starting places, by geometry alone, 2 runs: 7 to 10 s each on 4 vCPUs (AMD EPYC 9755).", "relaxations with a learned potential, and not DFT, 24 runs (111 atoms): 5 to 19 s each on one shared H100.", "relaxations at each charge, in r²SCAN at the searches' cutoff, in our DFT code, 2 runs (111 atoms): 327 to 477 s each on one H100.", "relaxations at each charge, in r²SCAN at the searches' cutoff, in our DFT code, 12 runs (111 atoms): 556 to 5,085 s each on 4 vCPUs (AMD EPYC 9755).", "relaxations of the film with the guest taken out, in r²SCAN at the searches' cutoff, in our DFT code, 8 runs (110 atoms): 460 to 2,051 s each on 4 vCPUs (AMD EPYC 9755).", "single points in r²SCAN, with the search for lower states, in our DFT code, 8 runs (110 atoms): 135 to 735 s each on 8 vCPUs (AMD EPYC 9755).", "single points in r²SCAN, then r²SCAN+rVV10, then PBEsol, with the search for lower states, in our DFT code, 14 runs (110 to 111 atoms): 253 to 835 s each on 8 vCPUs (AMD EPYC 9755, Intel Xeon).", "single points in HSE06, then DD-PBE0, with the search for lower states, in our DFT code, 14 runs (110 to 111 atoms): 18 to 78 s each on one H100.", "the free atom in r²SCAN, in our DFT code (1 atoms): 92 s on 8 vCPUs (AMD EPYC).", "the free atom in r²SCAN+rVV10, in our DFT code (1 atoms): 97 s on 8 vCPUs (AMD EPYC).", "the free atom in PBEsol, in our DFT code (1 atoms): 85 s on 8 vCPUs (AMD EPYC).", "the free atom in HSE06, in our DFT code (1 atoms): 114 s on 8 vCPUs (AMD EPYC).", "the free atom in DD-PBE0, in our DFT code (1 atoms): 175 s on 8 vCPUs (AMD EPYC 9755).", "the guest's own crystal, relaxed in r²SCAN, in our DFT code (1 atoms): 15 s on 8 vCPUs (AMD EPYC).", "the guest's own crystal, relaxed in r²SCAN+rVV10, in our DFT code (1 atoms): 14 s on 8 vCPUs (AMD EPYC).", "the guest's own crystal, relaxed in PBEsol, in our DFT code (1 atoms): 9 s on 8 vCPUs (AMD EPYC)."]}